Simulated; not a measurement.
{"formula": "Yb3Ni13B2", "space_group": "P6/mmm", "property": "relaxed structure and formation energy", "method": {"name": "r²SCAN", "program": "dft", "known_error": "On magnetic metals in our tests, it missed measured formation enthalpies by 0.08 eV per atom and volumes by 2% on average. Its competing phases and elements may have used any of our builds. Put on one zero, their energies agreed within 0.13 meV per atom in nine of ten, but about one magnetic run in fifty ended in another state."}, "notes": ["A learned potential took the relaxation's first steps, and DFT finished it. No distortion of lower symmetry was looked for, except any that an order of spins or orbitals brings, so the crystal may be unstable against one.", "The hull is built from a list of measured and predicted phases of these elements, in the same method. Most of those were relaxed by a learned potential and then loosely by DFT, which in a few left the potential's cell as it was.", "In our tests the cohesive energies of 22 transition metals missed by 0.4 eV per atom on average, and a compound carries its elements' errors in proportion.", "The states at the Fermi level are averaged over about 0.1 eV.", "A label such as Yb1 counts that element's sites, in the structure's order.", "The formation energy is relative to fcc Yb, ferromagnetic fcc Ni and α-rhombohedral B.", "Our list of phases has no other structure of this formula, so none was compared.", "r²SCAN binds trivalent Yb too weakly, by about 0.6 eV for each Yb atom beyond its usual error, and divalent YbCl₂ by 0.4, in our tests against measurement. It also puts Yb's filled 4f levels too high, which narrows the gap of a compound of divalent Yb or closes it.", "r²SCAN can give a metal moments that are too large, or that the real one lacks, and can choose the wrong order."], "caution": "Some of these results are doubtful; see the notes after them.", "structure": {"cell": {"a": 4.905, "c": 10.721}, "sites": [["Yb", "1a", 0, 0, 0], ["Yb", "2e", 0, 0, 0.3262], ["Ni", "3g", 0.5, 0, 0.5], ["Ni", "4h", "1/3", "2/3", 0.3197], ["Ni", "6i", 0.5, 0, 0.1334], ["B", "2c", "1/3", "2/3", 0]], "relaxed_in": "r²SCAN", "before_relaxation": {"source": "a calculated one from the Materials Project", "space_group": "P6/mmm", "cell": {"a": 4.907, "c": 10.725}, "sites": [["Yb", "1a", 0, 0, 0], ["Yb", "2e", 0, 0, 0.3275], ["Ni", "3g", 0.5, 0, 0.5], ["Ni", "4h", "1/3", "2/3", 0.3185], ["Ni", "6i", 0.5, 0, 0.1319], ["B", "2c", "1/3", "2/3", 0]]}}, "values": {"formation_energy_eV_per_atom": -0.324, "energy_above_hull_meV_per_atom": 6, "cohesive_energy_eV_per_atom": 4.71, "band_gap_eV": 0.0, "states_at_fermi_level_per_eV_per_atom": 1.25, "unenhanced_sommerfeld_coefficient_mJ_per_K2_per_mol_of_atoms": 2.95, "density_g_per_cm3": 9.69, "volume_Å3_per_atom": 12.41, "magnetic_order": "ferromagnetic", "kind_of_order_is_decided_in_this_method": false, "net_moment_μB_per_formula_unit": 4.37, "dimensions_of_bonding": 3, "is_polar": false, "nearest_neighbours_Å": {"Ni–B": 2.01, "Ni–Ni": 2.4, "Yb–B": 2.83, "Yb–Ni": 2.83}, "neighbours": {"Yb1": "6 B at 2.83 Å, 12 Ni at 2.84 Å and 2 Yb at 3.50 Å", "Yb2": "18 Ni (6 at 2.83, 6 at 3.08 and 6 at 3.21 Å) and 1 Yb at 3.50 Å", "Ni1": "8 Ni (4 at 2.40 and 4 at 2.45 Å) and 4 Yb at 3.08 Å [icosahedron]", "Ni2": "9 Ni (3 at 2.40, 3 at 2.45 and 3 at 2.83 Å) and 3 Yb at 2.83 Å", "Ni3": "2 B at 2.01 Å (89° apart), 6 Ni at 2.45 Å and 4 Yb (2 at 2.84 and 2 at 3.21 Å) [1 more Ni at 2.86 Å]", "B": "6 Ni at 2.01 Å and 3 Yb at 2.83 Å [BNi₆Yb₃ tricapped trigonal prism]"}, "lowest_mixture_of_other_formulas": [{"formula": "YbNi4B", "space_group": "P6/mmm", "share_of_atoms": 0.667, "formation_energy_eV_per_atom": -0.393, "structure_is_from": "the Materials Project"}, {"formula": "YbNi5", "space_group": "P6/mmm", "share_of_atoms": 0.333, "formation_energy_eV_per_atom": -0.203}], "energy_above_that_mixture_meV_per_atom": 6}, "notes_on_the_results": {"notes": ["The relaxed crystal is itself among the listed phases, one from the Materials Project, and the Materials Project or the COD lists a sample in its space group.", "The magnetic order is undecided, since the lowest states are too close to rank with confidence.", "Its bands and formation energy have no values with spin–orbit coupling, since the run with it ended with other moments than the run without, which may or may not be the coupling's doing. Those runs have no gap, with the coupling or without it."]}, "run_times": {"relaxation_and_ground_state": ["r²SCAN single point, 38 runs (18 atoms, spin-polarised): from 34 s (75 k-points) to 12 min (256 k-points, light settings) on 16 vCPUs, summing to 4.1 h.", "r²SCAN single point, 22 runs (spin-polarised, light settings): from 4.3 min (18 atoms, 256 k-points) to 3.4 h (36 atoms, 128 k-points) on 32 vCPUs, summing to 8.4 h.", "r²SCAN relaxation, with its SCF unconverged, 2 runs (18 atoms, spin-polarised): 2.0 min (256 k-points) and 2.3 min (500 k-points) on 16 vCPUs (AMD EPYC).", "r²SCAN relaxation, 2 runs (18 atoms, spin-polarised): 18 min (500 k-points, 4 steps) and 23 min (256 k-points, 6 steps) on 16 vCPUs (AMD EPYC).", "r²SCAN single point (18 atoms, 256 k-points, light settings): 19 s on 4 vCPUs (AMD EPYC).", "r²SCAN single point, 27 runs (18 atoms, 256 k-points, spin-polarised, light settings): 31 s to 2.2 min each on 16 vCPUs (AMD EPYC), summing to 32 min.", "r²SCAN single point, with its SCF unconverged, 18 runs (spin-polarised, light settings): from 3.3 min (18 atoms, 256 k-points) to 14 min (36 atoms, 128 k-points) on 16 vCPUs (AMD EPYC), summing to 1.9 h.", "r²SCAN single point, with its SCF unconverged (36 atoms, 128 k-points, spin-polarised, light settings): 3.1 h on 32 vCPUs (AMD EPYC).", "r²SCAN single point with band energies (18 atoms, 500 k-points, bands at 104 k-points, spin-polarised): 9.2 min on 16 vCPUs (AMD EPYC).", "r²SCAN single point with density of states (18 atoms, 108 k-points, 864-point k-mesh for the density of states, spin-polarised): 4.3 min on 16 vCPUs (AMD EPYC).", "r²SCAN+SOC single point with density of states (18 atoms, 108 k-points, 864-point k-mesh for the density of states): 18 min on 16 vCPUs (AMD EPYC).", "Together these used 492 vCPU-hours."]}}